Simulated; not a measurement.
{"formula": "SrAgBiTe3", "space_group": "P2_1/m", "property": "orbital make-up of the electronic states", "method": {"name": "r²SCAN+rVV10, with Löwdin's projections of the states", "program": "our DFT code", "known_error": "In our tests on 61 crystals, our DFT code and VASP agreed within 0.05 eV on a centre and 1 point on a share nine times in ten, but another choice of orbitals often changes a share by 10 to 60% of itself, and typically moves a centre by 0.1 eV, or by 0.3 for an early metal's d and 0.7 for a metal's p."}, "notes": ["Our DFT code projects the states on free atoms' orbitals, made orthogonal by Löwdin's method, and our own script averages over energy, so counts and shares are approximate.", "A shell's centre is the mean energy of the middle 80% of its filled states, over all its element's atoms, and its marks are the means around their 10% and 90% points. Its count includes its share of the bonds, so a formally empty shell has one too.", "Energies are from the valence-band top, and states are counted down to −12 eV, or −17 for Bi 6s, Bi 6p, Te 5s and Te 5p. A shell may have gaps between its marks, so its centre is a mean and needn't be a level. Weight in a distant band can pull a mark far out, and the centre too.", "The shares of the highest filled and the lowest empty state are means over any states that are degenerate with them. Those within 0.3 eV can differ, since a flatter band nearby can outweigh that state.", "The rest of the states lies in shells that aren't named, such as most elements' outer s, or in no orbital, as between the atoms. Most metals' empty p shells aren't projected on, so their neighbours' counts and shares take in part of that weight.", "The empty d shell of Sr is projected on for the shares, and not for the counts.", "The d shell of Sr is wide enough to take in part of the neighbours' states, so its weight in the filled states can be too high.", "These states are calculated without spin–orbit coupling, which would split Bi 6p and Te 5p, and could mix or swap the make-up of the band edges.", "The remaining notes are on the crystal's structure and ground state.", "The ground state's two gaps alone don't show whether spin–orbit coupling has inverted the bands.", "r²SCAN+rVV10 puts Cu's and Ag's filled d levels too high, so such a compound's gap is typically 0.6 to 1.1 eV too narrow, and can close.", "With spin–orbit coupling a gap in r²SCAN+rVV10 is usually too narrow, unless the bands are inverted, so it needn't be nearer the real one than the gap without."], "values": {"filled_shells": {"Ag 4d": {"electrons_per_atom": 9.9, "centre_eV": -4.12, "lower_mark_eV": -4.8, "upper_mark_eV": -2.5}, "Bi 6s": {"electrons_per_atom": 2.0, "centre_eV": -10.89, "lower_mark_eV": -12.9, "upper_mark_eV": -4.4}, "Bi 6p": {"electrons_per_atom": 2.5, "centre_eV": null, "lower_mark_eV": null, "upper_mark_eV": -2.1}, "Te 5s": {"electrons_per_atom": 1.9, "centre_eV": -10.77, "lower_mark_eV": -12.0, "upper_mark_eV": -8.1}, "Te 5p": {"electrons_per_atom": 4.8, "centre_eV": -2.25, "lower_mark_eV": -4.4, "upper_mark_eV": -0.7}}, "shares_within_0.3_eV_of_the_valence_band_top_percent": {"Te 5p": 77, "Ag 4d": 14, "Sr 4d": 6, "the rest": 2}, "shares_within_0.3_eV_of_the_conduction_band_bottom_percent": {"Bi 6p": 57, "Te 5p": 20, "Te 5s": 10, "Sr 4d": 5, "the rest": 8}, "shares_of_the_highest_filled_state_percent": {"Te 5p": 78, "Ag 4d": 14, "Sr 4d": 7, "the rest": 1}, "shares_of_the_lowest_empty_state_percent": {"Bi 6p": 60, "Te 5p": 15, "Te 5s": 14, "Sr 4d": 2, "the rest": 10}}, "structure": {"cell": {"a": 9.059, "b": 4.463, "c": 9.834, "beta": 102.56}, "sites": [["Ag", "2e", 0.0741, 0.25, 0.0784], ["Sr", "2e", 0.1816, 0.25, 0.7528], ["Bi", "2e", 0.6704, 0.25, 0.6556], ["Te", "2e", 0.0989, 0.25, 0.3799], ["Te", "2e", 0.5717, 0.25, 0.3347], ["Te", "2e", 0.7482, 0.25, 0.9849]], "relaxed_in": "r²SCAN+rVV10", "starting_structure": "a calculated one from the Alexandria database"}, "ground_state": {"method": "r²SCAN+rVV10", "program": "our DFT code", "energy_above_hull_meV_per_atom": 30, "magnetic_order": "none"}, "notes_on_the_results": {"notes": ["Part of Bi 6p lies far down, among the s bands, which pull its lower mark down to −9.5 eV, and can pull its centre too, which comes out at −4.01 eV, so neither is given as a value."]}, "run_times": {"this_property": ["Our DFT code, r²SCAN+rVV10 single point with density of states, 2 runs (12 atoms, 54 k-points, 546-point k-mesh for the density of states): 47 to 48 s each on 16 vCPUs (AMD EPYC).", "Of these, the runs added for the analysis of the shells (methods run: r²SCAN+rVV10) used 13 vCPU-minutes.", "Of these, the runs added for the analysis of the band edges (methods run: r²SCAN+rVV10) used 13 vCPU-minutes.", "A calculation may also rest on runs that weren't added for it."]}}